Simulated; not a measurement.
{"title": "A matched pair for the selective deposition of Mo: MoCl₅, with no inhibitor, on Mo(110) and on SiOCH", "precursor": "MoCl₅ [molybdenum pentachloride]", "co-reactant": "H₂ [hydrogen]", "series": ["Selective deposition: each precursor, with no inhibitor, on two surfaces. The first is bare Mo(110), and the second is methylated amorphous SiO₂ (a model of SiOCH), with 2.8 Si–CH₃ and 1.4 OH per nm²", "Selective deposition: MoCl₅ [molybdenum pentachloride], with no inhibitor, on two surfaces. The first is bare Mo(110), and the second is each member in turn"], "method": "Plane-wave PAW DFT, on periodic slabs. Learned potentials quenched any glass and proposed the poses and paths, and r²SCAN+rVV10 refined the lowest, so it gives the structures, bond lengths and charges. The other functionals' energies are single points on those structures, with hybrids only where the slab has a gap. A lower pose or path may exist, and only a few sorts of first reaction were searched.", "known_errors": "Such calculations failed our test of whether they predict a measured selectivity. A kinetic rule, which we fixed beforehand, turned their energies into a call of growth on one surface, on the other, or with no selectivity. It was right for 22 of 50 published cases (44%), where always saying “no selectivity” is right for 25. Of the 25 selective cases it got 6 and had 3 backwards, and it called 9 of the other 25 selective. Where all the functionals agreed it was right for 19 of 38. On 24 further cases it got 11, as does that same guess. This tests the slabs, the energies and that rule together, and says nothing of any one energy's accuracy. The simpler comparisons of rates that are given here weren't tested themselves, and neither they nor the methods' agreement should be read as a forecast of whether or where a film grows. Each surface is one small, ideal patch, which is taken to stay as it is. A rate is that of the most reactive site that was found, however scarce, so a face with few such sites can seem as reactive as one with many. Steps, grain boundaries, dirt, later reactions, the precursor's decomposition in the gas and the growth of nuclei are left out, so a ratio of first steps' rates isn't a film's selectivity. This method's transition states missed our check against measurements: r²SCAN+rVV10 put 18 of 19, mostly of small molecules on silicon and metals, lower against the gas than experiments do, and was off by 0.38 eV on average (76% of their mean size, or 3.7 decades in a rate at 250 °C), and rev-vdW-DF2 by 0.30 eV (59%). A second check judged r²SCAN+rVV10's mean errors by pass marks that we fixed beforehand. Its measurements are mostly of small molecules, and its desorptions mostly of weakly bound ones, near 200 K. The 55 free-energy barriers to desorption from metals were 22% off, mostly too high, which passes, but is no better than guessing one value for all (rev-vdW-DF2 was 30% off, mostly too low, and misses). Without Au and Ag r²SCAN+rVV10's error is 32%, which would miss. The 31 on bare oxides and graphite were 18% off, which passes (rev-vdW-DF2 was 29% off, and misses). The 20 prefactors of desorption were 1.5 decades off, mostly too high, which only just passes, but is no better than guessing one value for all. The 16 free-energy barriers to a first reaction on metals were 26% off, mostly too low, which misses (rev-vdW-DF2 was 26% off, mostly too low, and misses). The 14 free-energy barriers to a layer's decomposition on metals were 51% off, mostly too high, which misses, and is no better than guessing one value for all (rev-vdW-DF2 was 50% off, and misses). The worst was four times too high, in a perfect layer that left its fragments no free site, and 3 more layers gave no value. The 10 chances that a precursor reacts at a collision were 4.2 decades off, too high in 8, which misses, and is no better than guessing one value for all (rev-vdW-DF2 was 4.0 decades off, too high in 8, and misses). About half of those references are our estimates from the dose that saturates a face, whereas the calculation is for its best site. The 12 chances that H₂ or CH₄ reacts at a collision with a metal were 1.6 decades off, too high in 12, which passes (rev-vdW-DF2 was 1.0 decades off, too high in 10, and passes). The 43 full layers' densities were 27% off, which misses. On metals the outcome was right for 42 of 43 molecules that react on heating, and 18 of 27 that leave whole, which misses. Another 5 of its slowest cases hadn't ended. No rate was checked for a precursor of Mo, Ru or Hf, on a native oxide, or for any precursor on a layer. The SiOCH slab may not be in its lowest form. ", "definitions": "Energies are electronic ones, in eV, with no zero-point term. A binding energy, a top and a reaction energy count from the surface and the molecule apart, and are negative where they lie lower. A reaction's top is its highest saddle, or what stands in for one, and its products may lie higher still. Its barrier is that top above the whole molecule's bound state, as it's given. No barrier was searched between that state and the gas or a path's start, so the desorption barrier is taken as the binding's size. A reaction's values are those of the site where its path was followed, and its product may lie lower at another. A table of the fastest reaction's rates takes each method's own fastest at each temperature. A star marks what is bound to the surface, and ·H a molecule or ligand that has taken up a hydrogen.", "rates": {"about": "Rates are by transition-state theory, from each named method's energies on r²SCAN+rVV10's structures, with a value for each temperature. The spread is the range of the methods' logarithms. rev-vdW-DF2 and optB88-vdW are close kin, so their agreement shows little. Gases are ideal, with their translation, rigid rotation, symmetry number and spin. Calculated vibrations are r²SCAN+rVV10's harmonic ones, of the whole molecule and of the surface's light atoms that it engages. A small imaginary one counts as real, and any under 50 cm⁻¹ is raised to that. Estimated vibrations come from a rule of ours, which turns a gas's rigid motions into soft vibrations and is fitted to calculated ones, so their prefactors are only typical ones. On 919 calculated states, most of them outside that fit, it misses the free energy's thermal part by 12% on average (about 13-fold in a rate at 280 °C), and by far more with bulky ligands, so it's shifted to match a like calculated state where there is one. Where H₂ meets a precursor's fragment, the estimate for a top or an added product is instead the median of the like calculated ones, which misses those by 7% on average. Every site is taken to cover 0.2 nm², to match the calculated one, to ignore its neighbours and to trap each molecule that strikes it while it's empty. Desorption follows from that by detailed balance. “At once” marks a constant over kT/h, about 10¹³ s⁻¹, where this theory fails and no spread is given. A reaction's rate is how fast an unreacted site is converted for good, if that were its only reaction. A product can fall back until its by-product leaves, or until a further step uses it up, which is assumed to take a second. Only the time that a site spends unreacted is counted, so a rate can exceed that step's. A reaction with no barrier, whose product lies below the bound molecule, is taken straight from the gas, with no wait as that molecule, so its rate is an upper limit. An H atom that splits off an arriving molecule on a metal is assumed not to return. The rate includes the wait for a molecule, so it can't exceed the collisions, and methods that all reach that limit may still differ on the barrier. Tunnelling, other conformers and a weakly bound molecule's free gliding are left out, so the spread isn't the whole error. These are single steps on an ideal face, and not rates of growth.", "celsius": [250, 400, 550], "pressures_Pa": {"precursor": 10, "co-reactant": 100}}, "surfaces": {"Mo(110)": {"is": "bare Mo(110)", "work_function_eV": {"r²SCAN+rVV10": 4.74}}, "SiOCH": {"is": "methylated amorphous SiO₂ (a model of SiOCH), with 2.8 Si–CH₃ and 1.4 OH per nm²", "note": "This is one patch of 1.5 nm² of one glass, whose sites differ from each other and from other patches'. It has strained small rings, and hollows about 5 Å deep. Its methyls are all on top, where a real low-k film also has them inside, and often pores.", "slab's_band_edges_from_the_vacuum_eV": {"r²SCAN+rVV10": {"highest_filled": -7.73, "lowest_empty": -1.43}, "HSE06-D3(BJ)": {"highest_filled": -8.57, "lowest_empty": -1.24}}}}, "precursor_on_the_clean_surfaces": {"Mo(110)": {"cell": "1.12 nm², 64 atoms before the gas, 3×3 k-points and 510 eV", "doubts": ["Some of these results are doubtful; see the notes after them."], "whole_molecule": {"held_by": "4 bonds between its Mo and the face's Mo and 8 bonds between its Cl and the face's Mo", "shortest_distances_Å": {"its Mo to the face's Mo": 2.58, "its Cl to the face's Mo": 2.41}, "its_most_stretched_bond": "Mo–Cl, by 16%", "bader_charge_of_the_bound_molecule_e": -1.8, "binding_energy_eV": {"r²SCAN+rVV10": -6.78, "rev-vdW-DF2": -6.31, "optB88-vdW": -6.23, "spread": "0.55 eV (8%)"}, "vibrations": "calculated", "desorption": {"log10_prefactor_per_second_at_400_C": 17.4, "log10_rate_constant_per_second": {"r²SCAN+rVV10": [-46.6, -32.3, -23.3], "rev-vdW-DF2": [-42.0, -28.8, -20.4], "optB88-vdW": [-41.3, -28.2, -19.9], "spread": [5.3, 4.1, 3.4]}}}, "fastest_reaction_by_r²SCAN+rVV10_at_400_C": {"equation": "MoCl₅ → MoCl₄* + Cl*", "doubts": ["Some of these results are doubtful; see the notes after them."], "sort": "scission of its Mo–Cl bond", "bader_charge_of_the_gas's_atoms_at_its_end_e": -2.19, "reaction_energy_eV": {"r²SCAN+rVV10": -7.56, "rev-vdW-DF2": -6.98, "optB88-vdW": -6.85, "spread": "0.71 eV (9%)"}, "vibrations": "calculated", "notes_on_the_results": {"doubts": ["No barrier was found on the path to its product, so its rate is an upper limit."]}}, "log10_rate_of_the_fastest_reaction_per_site_per_second": {"r²SCAN+rVV10": [4.1, 4.1, 4.0], "rev-vdW-DF2": [4.1, 4.1, 4.0], "optB88-vdW": [4.1, 4.1, 4.0], "spread": [0.0, 0.0, 0.0]}, "notes_on_the_results": {"doubts": ["The search for poses also met a reacted state (MoCl₅ → MoCl₃* + Cl* + Cl*) at about -7.7 eV in r²SCAN+rVV10, below the bound molecule and every product on the surface that is given. No path to it is given, so the molecule may be held more firmly than these values and rates suggest."]}}, "SiOCH": {"cell": "1.45 nm², 109 atoms before the gas, 1×1 k-points and 540 eV", "whole_molecule": {"held_by": "1 bond between its Mo and the face's O and 1 hydrogen bond between its Cl and the face's H", "shortest_distances_Å": {"its Mo to the face's O": 2.27, "its Cl to the face's H": 2.47}, "its_most_stretched_bond": "Mo–Cl, by 5%", "bader_charge_of_the_bound_molecule_e": -0.06, "binding_energy_eV": {"r²SCAN+rVV10": -0.8, "rev-vdW-DF2": -0.65, "optB88-vdW": -0.86, "HSE06-D3(BJ)": -0.87, "spread": "0.22 eV (27%)"}, "vibrations": "calculated", "desorption": {"log10_prefactor_per_second_at_400_C": 17.2, "log10_rate_constant_per_second": {"r²SCAN+rVV10": [10.8, 12.3, 13.1], "rev-vdW-DF2": [12.3, "at once", "at once"], "optB88-vdW": [10.3, 11.8, 12.8], "HSE06-D3(BJ)": [10.1, 11.7, 12.7], "spread": [2.2, null, null]}}}, "fastest_reaction_by_r²SCAN+rVV10_at_400_C": {"equation": "O–H* + MoCl₅ → O–MoCl₄* + HCl", "sort": "exchange of its Cl with the face's O–H", "lengths_at_its_top_Å": {"O–H, parting": 1.3, "H–Cl, forming": 1.47, "Mo–O, forming": 1.99}, "barrier_eV": {"r²SCAN+rVV10": 0.65, "rev-vdW-DF2": 0.59, "optB88-vdW": 0.6, "HSE06-D3(BJ)": 0.65, "spread": "0.06 eV (9%)"}, "top_eV": {"r²SCAN+rVV10": -0.15, "rev-vdW-DF2": -0.06, "optB88-vdW": -0.25, "HSE06-D3(BJ)": -0.22, "spread": "0.19 eV (127%)"}, "reaction_energy_with_the_by_product_in_the_gas_eV": {"r²SCAN+rVV10": -0.33, "rev-vdW-DF2": -0.28, "optB88-vdW": -0.42, "HSE06-D3(BJ)": -0.54, "spread": "0.26 eV (79%)"}, "desorption_barrier_of_the_by_product_eV": {"r²SCAN+rVV10": 0.28, "rev-vdW-DF2": 0.27, "optB88-vdW": 0.37, "HSE06-D3(BJ)": 0.33, "spread": "0.10 eV (36%)"}, "vibrations": "calculated", "log10_prefactor_per_second_at_400_C": 12.5}, "log10_rate_of_the_fastest_reaction_per_site_per_second": {"r²SCAN+rVV10": [0.8, 0.4, 0.2], "rev-vdW-DF2": [0.0, -0.3, -0.3], "optB88-vdW": [1.8, 1.2, 0.8], "HSE06-D3(BJ)": [1.5, 1.0, 0.7], "spread": [1.8, 1.5, 1.1]}}}, "co_reactant_on_the_clean_surface": {"Mo(110)": {"cell": "1.12 nm², 64 atoms before the gas, 3×3 k-points and 510 eV", "whole_molecule": {"held_by": "2 bonds between its H and the face's Mo", "shortest_distances_Å": {"its H to the face's Mo": 1.88}, "its_most_stretched_bond": "H–H, by 17%", "bader_charge_of_the_bound_molecule_e": -0.17, "binding_energy_eV": {"r²SCAN+rVV10": -0.5, "rev-vdW-DF2": -0.4, "optB88-vdW": -0.35, "spread": "0.15 eV (30%)"}, "vibrations": "calculated", "desorption": {"log10_prefactor_per_second_at_400_C": 14.4, "log10_rate_constant_per_second": {"r²SCAN+rVV10": [10.2, 11.2, 11.7], "rev-vdW-DF2": [11.1, 11.9, 12.3], "optB88-vdW": [11.6, 12.3, 12.6], "spread": [1.4, 1.1, 0.9]}}}, "fastest_reaction_by_r²SCAN+rVV10_at_400_C": {"equation": "H₂ → H* + H*", "doubts": ["Some of these results are doubtful; see the notes after them."], "sort": "scission of its H–H bond", "lengths_at_its_top_Å": {"H–H, parting": 1.06}, "bader_charge_of_the_gas's_atoms_at_its_end_e": -0.98, "barrier_eV": {"r²SCAN+rVV10": 0.05, "rev-vdW-DF2": 0.07, "optB88-vdW": 0.08, "spread": "0.03 eV"}, "top_eV": {"r²SCAN+rVV10": -0.45, "rev-vdW-DF2": -0.34, "optB88-vdW": -0.27, "spread": "0.18 eV (40%)"}, "reaction_energy_eV": {"r²SCAN+rVV10": -1.62, "rev-vdW-DF2": -1.41, "optB88-vdW": -1.33, "spread": "0.29 eV (18%)"}, "vibrations": "calculated", "log10_prefactor_per_second_at_400_C": 13.0, "notes_on_the_results": {"doubts": ["By r²SCAN+rVV10 at 400 °C its H could return within a second, so its rate holds only if that H is carried off."]}}, "log10_rate_of_the_fastest_reaction_per_site_per_second": {"r²SCAN+rVV10": [6.2, 6.2, 6.1], "rev-vdW-DF2": [6.2, 6.1, 6.0], "optB88-vdW": [6.2, 6.0, 5.9], "spread": [0.0, 0.2, 0.2]}}}, "co_reactant_on_what_the_precursor_leaves_at_250_C": {"SiOCH": {"the_fragment": "It's the product of O–H* + MoCl₅ → O–MoCl₄* + HCl. The fragment is taken as given. By r²SCAN+rVV10 at 250 °C and 10 Pa it forms at 10^0.8 s⁻¹ for each site. An atom that is called the face's may be the fragment's.", "cell": "1.45 nm², 113 atoms before the gas, 1×1 k-points and 540 eV", "whole_molecule": {"held_by": "no bond or hydrogen bond, going by distances", "shortest_distances_Å": {"its H to the face's Cl": 3.24}, "bader_charge_of_the_bound_molecule_e": 0.0, "binding_energy_eV": {"r²SCAN+rVV10": -0.03, "rev-vdW-DF2": -0.03, "optB88-vdW": -0.04, "HSE06-D3(BJ)": -0.05, "spread": "0.02 eV"}, "vibrations": "calculated", "desorption": {"log10_prefactor_per_second_at_400_C": 11.5, "log10_rate_constant_per_second": {"r²SCAN+rVV10": [12.3, 12.2, 12.1], "rev-vdW-DF2": [12.3, 12.2, 12.0], "optB88-vdW": [12.2, 12.1, 12.0], "HSE06-D3(BJ)": [12.2, 12.1, 12.0], "spread": [0.1, 0.1, 0.1]}}}, "fastest_reaction_by_r²SCAN+rVV10_at_400_C": {"equation": "MoCl₄* + H₂ → MoHCl₃* + HCl", "doubts": ["Some of these results are doubtful; see the notes after them."], "sort": "transfer of its hydrogen to the fragment's Cl", "lengths_at_its_top_Å": {"H–H, parting": 1.62, "H–Cl, forming": 1.3, "Mo–H, forming": 1.72}, "barrier_eV": {"r²SCAN+rVV10": 0.77, "rev-vdW-DF2": 0.81, "optB88-vdW": 0.84, "HSE06-D3(BJ)": 0.61, "spread": "0.23 eV (30%)"}, "top_eV": {"r²SCAN+rVV10": 0.74, "rev-vdW-DF2": 0.78, "optB88-vdW": 0.79, "HSE06-D3(BJ)": 0.56, "spread": "0.23 eV (31%)"}, "reaction_energy_with_the_by_product_in_the_gas_eV": {"r²SCAN+rVV10": 0.86, "rev-vdW-DF2": 0.87, "optB88-vdW": 0.96, "HSE06-D3(BJ)": 0.68, "spread": "0.28 eV (33%)"}, "vibrations": "calculated and estimated", "log10_prefactor_per_second_at_400_C": 9.3, "notes_on_the_results": {"doubts": ["A constrained structure stands in for its transition state, so its rate is rough."]}}, "log10_rate_of_the_fastest_reaction_per_site_per_second": {"r²SCAN+rVV10": [-4.0, -2.3, -1.2], "rev-vdW-DF2": [-4.4, -2.6, -1.5], "optB88-vdW": [-4.5, -2.7, -1.5], "HSE06-D3(BJ)": [-2.3, -1.0, -0.1], "spread": [2.2, 1.7, 1.4]}}}, "comparison": {"about": "These are calculated steps on ideal slabs, and no forecast of whether or where a film grows, even where the methods agree. A rule that we built on such steps called 22 of 50 published cases of selective deposition rightly (44%), where always saying “no selectivity” gets 25. What follows comes from the same states as the rates above. The precursor's uptake is how often an empty site gains it for at least a second. Where the bound molecule stays that long, every collision is assumed to count, less any that a calculated saddle before that state turns back. Otherwise it's the collisions times the chance of its likeliest reaction that leaves its central atom there. It has a range where a product can fall back or carry that atom off, or where the whole molecule, if it ignored its neighbours, would fill most sites but leaves within a second, as the further step that uses that state up takes a second or no time. Where r²SCAN+rVV10 has a by-product leave within that second, its calculated exit is the further step, and gives no range.", "log10_of_the_precursor's_uptake_on_Mo(110)_over_that_on_SiOCH": {"r²SCAN+rVV10": [3.3, 3.7, 3.9], "rev-vdW-DF2": [4.2, 4.3, 4.4], "optB88-vdW": [2.3, 2.9, 3.2], "spread": [1.9, 1.4, 1.2]}, "at_400_C": "By r²SCAN+rVV10, on Mo(110) the precursor binds by 6.8 eV and stays, and is assumed to be taken up at every collision, which is an upper limit, as any barrier on its way in is left out. On SiOCH the precursor is taken up by reacting (O–H* + MoCl₅ → O–MoCl₄* + HCl), at about 10^0 s⁻¹. Its calculated uptake is at least tenfold faster on Mo(110) by all 3 methods. It's over 1 s⁻¹ on both by r²SCAN+rVV10 and optB88-vdW."}, "run_times": {"about": "Measured hours of all the calculations that this pair draws on, most of which other records share. A card is a GPU.", "programs": ["dft", "dft", "PET-MAD-S 1.6.0", "simple-dftd3 1.7"], "r²SCAN+rVV10": {"core_hours": 494.64}, "rev-vdW-DF2": {"core_hours": 13.09}, "optB88-vdW": {"core_hours": 15.76}, "HSE06-D3(BJ)": {"core_hours": 13.53, "card_hours": 0.03}, "ωB97M-V": {"core_hours": 3.64}, "searches, and other runs": {"core_hours": 64.35, "card_hours": 0.05}}}